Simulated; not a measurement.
{"formula": "FeCrIrO6", "space_group": "P-31c", "property": "lattice thermal conductivity", "of": {"temperature_K": 300}, "method": {"name": "the phonons' Boltzmann equation with three-phonon, four-phonon and isotope scattering but none by electrons or spins, and wave-like tunnelling between branches, on forces from r²SCAN+U", "program": "The DFT code, phono3py 4.13 and FourPhonon 1.3, with our own scripts for the force constants", "known_error": "In our test on six metals, against the lattice's part in published calculations that have the electrons' scattering, three came within 15% and three were about 2 to 4 times too high, and four carbides and nitrides that we checked for their high values were 4 to 9 times too high."}, "notes": ["The crystal is taken as perfectly ordered, and any mixing of its elements on one kind of site, as in a solid solution, would usually lower the conductivity, and greatly if their masses differ widely.", "The conductivity is a mean over directions, for the perfect lattice as it is at 0 K, whether or not that survives to this temperature.", "The force constants were fitted to the forces in 78 randomly displaced supercells, without the long-range forces of Born charges, which need a gap.", "The forces are those of the ferrimagnetic state that was calculated, at 0 K. Heat that the spins carry is left out, and so is their scattering of phonons. That scattering would lower the lattice's part, above all where the spins are disordered.", "The strongest bonds set the cubic forces' share, which says little of a loosely held atom.", "The carriers' medians are weighted by the heat that each mode carries, and that of the free path needn't be the product of the other two. These medians follow whichever modes still carry the heat, so more scattering can raise them.", "Branches are counted from the lowest at each wavevector.", "The phonons' mesh has 405 wavevectors, and a listed mode's share of the heat is that of all its equivalent wavevectors together. The modes nearest Γ also stand for the longer waves that the mesh misses, so their shares, and those of the lowest frequencies, depend on the mesh.", "Tunnelling between branches is in the conductivity, and is left out of the shares of the heat and of the medians.", "The heat capacity and the diffusivity too are the vibrations' alone.", "The supercells' electrons are smeared by 0.2 eV, which weakens any anomaly that comes from the Fermi surface.", "Wavevectors q are in the reciprocal axes of the conventional cell.", "The values leave out spin–orbit coupling.", "The remaining notes are on the crystal's structure and ground state.", "The magnetic orders were compared without spin–orbit coupling, which is strong on Ir, and can change which is lowest.", "r²SCAN+U can choose the wrong magnetic order, or give one to a crystal that really has none."], "caution": "Some of these results are doubtful; see the notes after them.", "structure": {"cell": {"a": 4.92, "c": 8.798}, "sites": [["Fe", "2b", 0, 0, 0], ["Cr", "2c", "1/3", "2/3", 0.25], ["Ir", "2d", "2/3", "1/3", 0.25], ["O", "12i", 0.0012, 0.3429, 0.6285]], "relaxed_in": "r²SCAN+U (U = 2.5 eV on Fe and 1 eV on Cr)", "starting_structure": "a calculated one from the Alexandria database"}, "values": {"conductivity_W_per_m_K": 5.8, "conductivity_by_axis_W_per_m_K": {"a": 5.7, "b": 5.7, "c": 6.0}, "isotopically_pure_conductivity_W_per_m_K": 5.8, "conductivity_in_100_nm_grains_W_per_m_K": 4.2, "conductivity_by_axis_within_one_100_nm_grain_W_per_m_K": {"a": 4.2, "b": 4.2, "c": 4.3}, "frequency_below_which_heat_is_carried_in_100_nm_grains_cm-1": {"50%": 90, "90%": 218}, "percent_of_heat_by_the_lowest_three_branches_in_100_nm_grains": 62, "lattice_thermal_diffusivity_mm2_per_s": 1.9, "isochoric_heat_capacity_MJ_per_m3_K": 3.02, "heat_carriers": {"median_free_path_nm": 25, "median_speed_km_per_s": 3.1, "median_lifetime_ps": 6.3, "percent_of_heat_capacity_that_carries_half_the_heat": 0.96}, "frequency_below_which_heat_is_carried_cm-1": {"50%": 74, "90%": 186}, "percent_of_heat_by_frequency_cm-1": {"0 to 50": 25, "50 to 100": 46, "100 to 150": 13, "150 to 200": 8, "200 to 250": 3, "250 to 300": 1, "over 300": 4}, "percent_of_heat_by_branch": {"1": 24, "2": 23, "3": 25, "4": 3, "5": 6, "6": 3, "7 to 54": 17}, "modes_that_carry_the_most_heat": [{"branch": 1, "at": "q = (1/9, 0, 1/5)", "equivalent_wavevectors": 12, "frequency_cm-1": 35, "speed_km_per_s": 3.0, "lifetime_ps": 40, "percent_of_heat": 7.0}, {"branch": 3, "at": "q = (1/9, 0, 0)", "equivalent_wavevectors": 6, "frequency_cm-1": 57, "speed_km_per_s": 6.2, "lifetime_ps": 15, "percent_of_heat": 6.7}, {"branch": 3, "at": "q = (0, 0, 1/5)", "equivalent_wavevectors": 2, "frequency_cm-1": 43, "speed_km_per_s": 5.5, "lifetime_ps": 57, "percent_of_heat": 6.1}, {"branch": 2, "at": "q = (1/9, 0, 0)", "equivalent_wavevectors": 6, "frequency_cm-1": 35, "speed_km_per_s": 4.0, "lifetime_ps": 27, "percent_of_heat": 4.9}, {"branch": 3, "at": "q = (1/9, 0, 1/5)", "equivalent_wavevectors": 12, "frequency_cm-1": 74, "speed_km_per_s": 5.8, "lifetime_ps": 6.3, "percent_of_heat": 4.0}, {"branch": 2, "at": "q = (1/9, 0, 1/5)", "equivalent_wavevectors": 12, "frequency_cm-1": 41, "speed_km_per_s": 3.7, "lifetime_ps": 12, "percent_of_heat": 3.2}, {"branch": 1, "at": "q = (1/9, 0, 0)", "equivalent_wavevectors": 6, "frequency_cm-1": 27, "speed_km_per_s": 3.1, "lifetime_ps": 19, "percent_of_heat": 2.1}, {"branch": 1, "at": "q = (2/9, −1/9, 1/5)", "equivalent_wavevectors": 6, "frequency_cm-1": 59, "speed_km_per_s": 3.8, "lifetime_ps": 16, "percent_of_heat": 1.7}], "heat_capacity_weighted_anharmonic_linewidth_percent_of_frequency": 1.8, "cubic_forces_at_classical_thermal_displacements_percent_of_harmonic": 16, "four_phonon_percent_of_heat_carrying_phonons_scattering": 3, "tunnelling_percent_of_conductivity": 6}, "ground_state": {"method": "r²SCAN+U", "program": "dft", "energy_above_hull_meV_per_atom": 90, "magnetic_order": "ferrimagnetic"}, "notes_on_the_results": {"notes": ["In r²SCAN+U the crystal has no gap, or one of under 0.1 eV. Heat that electrons carry, which is most of a good metal's, is left out, and so is their scattering of phonons. In our test, InAs, InSb and black phosphorus, whose calculated gaps are under 0.1 eV, came within 13% of their measured conductivities. Cu, TiC and θ-TaN came within 15% of the lattice's part in published calculations that have that scattering, but W was 4 times as high. Al was about 2 to 3.5 times as high as published even without it. TiN, HfN, TaC and NbC, which were checked for their high values, were 4 to 9 times as high as published lattice parts.", "The conductivity would be 3% higher without four-phonon scattering, and 1% higher in the relaxation-time approximation.", "Our own correction for the longest sound waves, which phono3py's mesh samples poorly, gives 14% of the conductivity.", "The grains' walls are taken to scatter every phonon. The conductivity in grains includes 0.37 W/(m K) of tunnelling, which was calculated again with the walls' scattering added to the modes' widths. The values by axis within one grain include tunnelling.", "Tunnelling isn't calculated again for the mean values without four-phonon scattering and with one isotope of each element, but is held at 0.37 W/(m K).", "By the fitted force constants, the lowest optical mode at Γ is 105 cm⁻¹, moving the atoms mostly perpendicular to c, with 68% of its kinetic energy on Ir, 20% on O and 11% on Cr; and the lowest mode of the waves that double the cell, at A, is 68 cm⁻¹, moving the atoms mostly perpendicular to c, with 54% of its kinetic energy on Ir, 22% on O, 12% on Cr and 12% on Fe. A mode can be low because its atoms are heavy, so these shares needn't show which atom is held most loosely.", "A separate calculation of its harmonic spectrum, by frozen waves, found no imaginary mode at its own wavevectors.", "The remaining notes are on the crystal's structure and ground state.", "The Cr ions lie on a symmetry axis and, by a rough count from the net moment, may have their d level partly filled, and no run started from a Jahn–Teller distortion that alternates from ion to ion. So r²SCAN+U could have missed a gap that needs such a distortion, or an order of the orbitals or charges.", "The crystal comes out as a metal with its U, which suits insulators: a U favours moments, and an order of charges or orbitals that would open a gap can be missed.", "Spin–orbit coupling takes the ground state's density of states at the Fermi level from 0.11 to 0.16 per eV per atom."]}, "run_times": {"this_property": ["Drawing of randomly displaced supercells: 3 s on 4 vCPUs (Intel Xeon).", "r²SCAN+U single point, 82 runs (spin-polarised): from 33 s (54 atoms, 3×3×3 k-mesh) to 4.7 min (90 atoms, 48 k-points) on 16 vCPUs, summing to 2.5 h.", "phono3py and FourPhonon, phonon Boltzmann transport with three-phonon scattering and randomly sampled four-phonon processes, after a fit of force constants to given forces (18 atoms, 405 three-phonon q-points): 3.6 min on 16 vCPUs (AMD EPYC).", "Together these used 40 vCPU-hours."]}}